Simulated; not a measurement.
{"formula": "Sr4Au2Zn", "space_group": "R-3m", "property": "optical response and colour of a metal", "method": {"name": "r²SCAN", "program": "dft", "known_error": "In our tests on 21 metals, its reflectance near 633 nm missed the measured one by 4 percentage points in the median, but by 19 to 28 in copper, TiN and AuAl₂, and in an earlier test by 38 in VN."}, "notes": ["The spectrum is that of independent particles, without local fields or spin–orbit coupling. The free electrons' damping isn't calculated, but taken as 0.1 eV. The transitions between bands are smeared by 0.1 eV, and their lifetimes, which would smooth peaks and dips, are left out.", "A reflectance is a flat surface's at normal incidence, and the colour is that of its mirror reflection in daylight. They and ε are means over polarisations. The film is free-standing and has that mean ε, and the sunlight is AM1.5G. The sphere is far smaller than the wavelength, and a value for a range is a mean over photon energy. The dip is the lowest clear local minimum from 390 to 750 nm, and its place is only rough.", "r²SCAN puts the filled d bands of Au too high, so any transitions from them begin too low, in a true metal by some tenths of an eV.", "The lowest plasmon is taken as the first energy at which ε₁ rises through zero with an ε₂ under 2, or under 5 if that zero is sharp. The strongest peak of energy loss can lie far higher."], "values": {"unscreened_plasma_energy_of_free_electrons_eV": 3.21, "least_unscreened_plasma_energy_over_polarisations_eV": 3.16, "polarisation_of_plasmon_and_onset": "across c", "lowest_plasmon_eV": 3.99, "interband_onset_eV": null, "width_of_clear_window_above_plasmon_eV": 0.0, "reflectance_percent": {"450 nm": 40, "550 nm": 37, "633 nm": 43, "650 nm": 46}, "permittivity_at_633_nm": {"ε1": -2.0, "ε2": 6.0}, "dip_in_reflectance": {"wavelength_nm": 510, "reflectance_percent": 34}, "interband_ε2": {"0.5 eV": 43, "0.75 eV": 38, "1 eV": 21, "1.25 eV": 17, "1.5 eV": 11, "2 eV": 5.9, "3 eV": 8.9, "5 eV": 3.3}, "plasmonic_quality_−ε1/ε2_at_633_nm": 0.33, "colour_CIELAB": {"L*": 67, "a*": 7, "b*": -3, "C*": 7}, "sunlight_absorbed_by_an_opaque_piece_percent": 46, "daylight_through_a_10_nm_film_percent": 52, "width_of_hyperbolic_range_eV": 0.0, "absorption_of_a_small_sphere_in_water_um2_per_um3": {"400 to 700 nm": 32, "700 to 1350 nm": 10}, "mean_interband_ε2_from_800_to_2500_nm": 26}, "structure": {"cell": {"a": 5.367, "c": 28.332}, "sites": [["Sr", "6c", 0, 0, 0.2055], ["Sr", "6c", 0, 0, 0.3797], ["Au", "6c", 0, 0, 0.09], ["Zn", "3a", 0, 0, 0]], "relaxed_in": "r²SCAN", "starting_structure": "a calculated one from the Alexandria database"}, "ground_state": {"method": "r²SCAN", "program": "dft", "energy_above_hull_meV_per_atom": 54, "magnetic_order": "none"}, "notes_on_the_results": {"notes": ["The free electrons' plasma energy is 3.21 eV (3.2 across c and 3.3 along c). The plasmon is given for light polarised across c, since no other principal axis has a lower one. That polarisation's ε₁ first rises through zero at 2.34 eV, but with an ε₂ of 5.9 that is too damped to count as a plasmon. The lowest zero that is sharp, or has little loss, is the plasmon at 3.99 eV. By axis, the lowest plasmons are: 3.99 eV (a zero at 2.34 eV is too damped) across c and 6.42 eV (a zero at 0.43 eV is too damped) along c.", "Up to 8 eV, the mean ε₂ of the transitions between bands has local peaks of 51 at 0.6 eV, 8.7 at 3.0 eV and 4.6 at 5.3 eV. For light polarised across c, the ε₂ of the transitions between bands is already over 1 at 0.3 eV, the lowest energy that is looked at, so no onset is given. It is over 1 at the plasmon, so no clear window, in which it would stay under 1, opens there.", "At 633 nm, depending on the polarisation, it reflects 45% across c and 38% along c, a contrast of 7 points.", "Between 0.5 and 5 eV, a small sphere of it in water absorbs with its most prominent peak at 3.88 eV, where its cross-section for each volume is 98 μm² per μm³ and ε is −4.1 + 2.8i for the polarisation that absorbs most. The sphere's plasmon needs ε₁ near −3.5 and a small ε₂.", "From 3.99 eV to 5.40 eV, ε₁ is negative for one polarisation and positive for another, and that is the widest of several such stretches. But to count as hyperbolic it has to be larger in size than ε₂ in both, and no such range is 0.05 eV wide. Within that stretch it comes nearest at 4.44 eV, where ε is 2.0 + 2.3i across c and −1.8 + 2.0i along c."]}, "run_times": {"this_property": ["r²SCAN single point with independent-particle optics (7 atoms, 256 k-points, 129 bands, k·p interpolation between the k-points): 83 s on 4 vCPUs (Intel Xeon)."]}}